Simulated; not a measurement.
{"property": "core-level binding energies and their shifts (XPS)", "surface": "dried amorphous SiO₂, with strained, exposed Si and 1.4 free OH per nm²", "species": "CF3COOH (trifluoroacetic acid), after a reaction on the surface. It is split into C2F3O2 (bonded to the surface's Si) and H (bonded to the surface's O). Within the adsorbate 1 O–H bond opened. Within the slab 1 Si–O bond opened.", "structure_from": "r²SCAN+rVV10 in our DFT code relaxed it, after a search with a learned potential. That search was for the whole adsorbate and met this product on the way, so other products may lie lower, and the barrier to it wasn't calculated.", "series": ["Core levels of the products of the adsorption of the carboxylic acids, RCOOH, on dried amorphous SiO₂, with strained, exposed Si and 1.4 free OH per nm², changing the group R", "Core levels of the products of the adsorption of CF3COOH on amorphous SiO₂, changing how the surface is ended"], "slab": "The slab was cut from a glass that the learned potential PET-MAD-S 1.6 quenched from the melt, and that r²SCAN+rVV10 relaxed to zero stress. Its lower part is held, and the cut bonds there are capped with H or OH. That potential chose which silanols to condense, and annealed the top, and r²SCAN+rVV10 then chose among several forms. Here its cell has 60 O, 29 Si, 9 H, 2 C and 3 F in all, on 1.45 nm², which makes 0.69 of the added species per nm². This is one patch of 1.5 nm² of one glass, whose sites differ from each other and from other patches'. It has strained small rings, and hollows about 5 Å deep. Its two silanols are a vicinal pair, with no hydrogen bond. One top Si is strongly flattened, and may be unusually reactive. The clean face is metastable, as a rearranged form of a slab of 95 atoms lies about 2.4 eV lower in r²SCAN+rVV10.", "definition": "A binding energy is the energy that takes one electron out of that atom's core shell, with the other electrons relaxed and the nuclei held, as in the main line of an X-ray photoelectron spectrum (XPS). It counts from the clean face's vacuum level, with the substrate's own lines held where they are on the clean face, as spectra are aligned in practice. A measured spectrum counts from the sample's Fermi level, and so lies several eV lower, so it's the distances between the lines here, the substrate's included, that compare with one. A shift is this line less the other, so that a positive one is a higher binding energy. Its initial-state part is the change in the depth of the shell's Kohn–Sham level without a hole, and its final-state part is the rest, which is negative where the hole is better screened. Satellites, multiplets and vibrations are left out.", "method": "Plane-wave PAW DFT in VASP 6.6.1, in r²SCAN, HSE06 and PBEsol, all on that one structure, with a cutoff of 450 eV, real-space projectors, Gaussian smearing of 0.05 eV, the Γ point, and the Coulomb kernel cut off across the vacuum. The PAW files are O, Si_GW, H, C and F. Each energy is the difference of two self-consistent total energies, with and without the hole (ΔSCF). The hole is spherical and has no spin, and the rest of the core is frozen. The runs have no spin. The electron leaves the slab. Our own classical correction turns the thin slab, with a hole in every cell, into a thick solid with one hole. It treats the hole as a charge in a layered dielectric (after Komsa and Pasquarello, Phys. Rev. Lett. 110, 095505, 2013), whose permittivity is the slab's own answer to a field in r²SCAN. With a hole the bands' fillings are held, with few or no empty bands, so VASP's warnings of too few bands and of their order are expected. The energy is minimised until a step gains under 3 meV, or for at most 16 steps (twice, if those still gain over 30), in PBEsol from the ground state's orbitals, and then in each other functional from the last one's. That aims at the state which grows out of the ground state, though where the hole pulls an empty level down, electrons can drift into it. Charges are Bader's, from critic2, and count the hole's own. They're only a rough guide to a shift, since a hole makes its atom's basin swell, and the border between two atoms of one element moves easily. So a species' gain of Bader electrons overstates what the hole draws from the slab, most of all where its atom is bonded to the surface. A bond here is a distance within about 0.4 Å of the sum of two covalent radii.", "scale": "The calculation gives only differences, so each functional is made to match one measured line of each element, which no shift depends on: O 1s at 539.9 eV in H2O gas (as given by Ozaki et al., 2016); F 1s at 694.31 eV in HF gas (as given by Beach, 1985); C 1s at 290.84 eV in CH4 gas (as given by Wang and Chong, 2025); Si 2p3/2 at 107.1 eV in SiH4 gas (our estimate from the 107.3 eV that Ozaki et al., 2016 give for Si 2p, which we take for the doublet's centre).", "known_errors": "Our lab check was on OH, water and small molecules on oxides, half of them on TiO₂. r²SCAN missed 14 measured shifts between two lines of one element in one sample by 0.30 eV on average, or 11% of their mean size (HSE06 by 0.31 eV and PBEsol by 0.29 eV), and by 1.1 at most, and had the right sign in 14 of the 14 of 0.2 eV or more. It missed 4 distances between lines of unlike elements by 0.34 eV on average, or 0.16% (HSE06 by 0.26 eV and PBEsol by 0.53 eV), and by 0.5 at most. That met our own marks. It had no case like this one, with such a species on this sort of substrate, so these values' errors may be larger. On the molecules by which we chose the PAW files, r²SCAN's shifts differed on average from those of all-electron PySCF, whose whole core relaxes, by 0.03 eV for O (2%; 8 molecules; 0.05 eV in the final-state part alone), 0.03 eV for F (3%; 8 molecules; 0.01 eV in the final-state part alone), 0.05 eV for C (1%; 10 molecules; 0.03 eV in the final-state part alone) and 0.18 eV for Si (7%; 6 molecules; 0.11 eV in the final-state part alone). In tests on a few insulators and semiconductors, a line moved by 0.03 eV on average and 0.16 at most with the holes twice as far apart, at the same coverage (21 holes, in PBEsol); by 0.03 eV on average and 0.10 at most with a thicker slab (9 holes, in PBEsol); by 0.01 eV on average and 0.08 at most with a finer k-mesh (15 holes, in PBEsol); by 0.03 eV on average and 0.13 at most with a cutoff of 600 eV and exact projectors (9 holes, in r²SCAN). Between our thin slabs of one compound, the distance of the substrate's own lines from each other varies by up to about 0.4 eV (0.7 in SrTiO₃). No shift of a surface species from a free molecule was checked against measurements, and such a one also has the error of the face's vacuum level. The lines are for this coverage, and include the field of the species in the other cells. In three PBEsol tests outside metals, a quarter of the coverage moved a line by 0.14 to 0.37 eV, or 14 to 27% of the species' change to the vacuum level. A line also depends on its structure: bonds 0.02 Å shorter moved one molecule's Hf 4f by 0.22 eV.", "substrate": {"about": "Its own lines are of a hole on one atom near the clean slab's middle, which is only 5 Å under its outermost atoms, moved by their initial-state shifts to the mean of that element's atoms there.", "binding_energy_eV": {"Si 2p3/2": {"r²SCAN": 108.81, "HSE06": 108.85, "PBEsol": 108.57}, "O 1s": {"r²SCAN": 538.17, "HSE06": 538.16, "PBEsol": 538.18}}, "standard_deviation_of_those_atoms'_levels_in_r²SCAN_eV": {"Si": 0.18, "O": 0.16}, "electronic_permittivity_in_the_slab's_middle_in_r²SCAN": 2.3, "change_of_the_vacuum_level_from_the_clean_face's_in_r²SCAN_eV": 0.12}, "lines": [{"line": "O 1s", "atom": "O1", "which_is": "O in C2F3O2, bonded to C, and to Si of the surface", "atoms_like_it_with_itself": 1, "bond_lengths_ang": {"C": [1.33], "surface Si": [1.67]}, "height_over_the_clean_face's_outermost_heavy_atom_ang": 0.5, "binding_energy_eV": {"r²SCAN": 539.8, "HSE06": 539.82, "PBEsol": 539.76}, "shifts": [{"from": "the substrate's own line", "eV": {"r²SCAN": 1.63, "HSE06": 1.66, "PBEsol": 1.59}, "initial-state_part_in_r²SCAN_eV": 1.5, "final-state_part_in_r²SCAN_eV": 0.13}, {"from": "free CF3COOH's O bonded to C", "eV": {"HSE06": 0.32, "PBEsol": 0.28}, "initial-state_part_in_r²SCAN_eV": 1.37, "final-state_part_in_r²SCAN_eV": -1.03}], "in_r²SCAN": {"bader_charge_without_and_with_the_hole_e": [-1.36, -0.77], "species'_gain_of_bader_electrons_with_the_hole": 0.13, "correction_for_the_hole's_images_already_included_eV": 2.39}}, {"line": "F 1s", "atom": "F2", "which_is": "F in C2F3O2, bonded to C", "atoms_like_it_with_itself": 3, "bond_lengths_ang": {"C": [1.34]}, "height_over_the_clean_face's_outermost_heavy_atom_ang": 3.2, "binding_energy_eV": {"r²SCAN": 694.17, "HSE06": 694.22, "PBEsol": 694.1}, "shifts": [{"from": "free CF3COOH's F bonded to C", "eV": {"r²SCAN": -0.4, "HSE06": -0.4, "PBEsol": -0.44}, "initial-state_part_in_r²SCAN_eV": 0.15, "final-state_part_in_r²SCAN_eV": -0.55}], "in_r²SCAN": {"bader_charge_without_and_with_the_hole_e": [-0.66, 0.08], "species'_gain_of_bader_electrons_with_the_hole": 0.06, "correction_for_the_hole's_images_already_included_eV": 2.64}}, {"line": "C 1s", "atom": "C3", "which_is": "C in C2F3O2, bonded to 2 O and C", "atoms_like_it_with_itself": 1, "bond_lengths_ang": {"O": [1.2, 1.33], "C": [1.54]}, "height_over_the_clean_face's_outermost_heavy_atom_ang": 1.0, "doubt": "Its energy was slow to settle, probably as electrons drifted into a level that the hole pulls down. So every functional's value may include some or all of that transfer, and a measured line may be split, or lie higher. ", "binding_energy_eV": {"r²SCAN": 295.73, "HSE06": 296.03, "PBEsol": 295.52}, "shifts": [{"from": "free CF3COOH's C bonded to 2 O and C", "eV": {"r²SCAN": -0.67, "HSE06": -0.62, "PBEsol": -0.73}, "initial-state_part_in_r²SCAN_eV": 0.39, "final-state_part_in_r²SCAN_eV": -1.06}], "in_r²SCAN": {"bader_charge_without_and_with_the_hole_e": [1.71, 0.6], "species'_gain_of_bader_electrons_with_the_hole": 0.14, "correction_for_the_hole's_images_already_included_eV": 2.43}}, {"line": "O 1s", "atom": "O4", "which_is": "O in C2F3O2, bonded to C", "atoms_like_it_with_itself": 1, "bond_lengths_ang": {"C": [1.2]}, "height_over_the_clean_face's_outermost_heavy_atom_ang": 0.4, "binding_energy_eV": {"r²SCAN": 538.85, "HSE06": 538.88, "PBEsol": 538.81}, "shifts": [{"from": "the substrate's own line", "eV": {"r²SCAN": 0.68, "HSE06": 0.72, "PBEsol": 0.63}, "initial-state_part_in_r²SCAN_eV": 0.5, "final-state_part_in_r²SCAN_eV": 0.18}, {"from": "free CF3COOH's O bonded to C", "eV": {"r²SCAN": -0.61, "HSE06": -0.61, "PBEsol": -0.67}, "initial-state_part_in_r²SCAN_eV": 0.37, "final-state_part_in_r²SCAN_eV": -0.98}], "in_r²SCAN": {"bader_charge_without_and_with_the_hole_e": [-1.15, -0.64], "species'_gain_of_bader_electrons_with_the_hole": 0.09, "correction_for_the_hole's_images_already_included_eV": 2.43}}, {"line": "C 1s", "atom": "C5", "which_is": "C in C2F3O2, bonded to 3 F and C", "atoms_like_it_with_itself": 1, "bond_lengths_ang": {"F": [1.33, 1.34, 1.34], "C": [1.54]}, "height_over_the_clean_face's_outermost_heavy_atom_ang": 2.3, "binding_energy_eV": {"r²SCAN": 298.61, "HSE06": 298.88, "PBEsol": 298.36}, "shifts": [{"from": "free CF3COOH's C bonded to 3 F and C", "eV": {"r²SCAN": -0.52, "HSE06": -0.5, "PBEsol": -0.55}, "initial-state_part_in_r²SCAN_eV": 0.15, "final-state_part_in_r²SCAN_eV": -0.67}], "in_r²SCAN": {"bader_charge_without_and_with_the_hole_e": [1.92, 0.95], "species'_gain_of_bader_electrons_with_the_hole": 0.07, "correction_for_the_hole's_images_already_included_eV": 2.58}}, {"line": "Si 2p3/2", "atom": "Si6", "which_is": "surface Si bonded to 3 O, and to O of the species", "atoms_like_it_with_itself": 1, "bond_lengths_ang": {"O": [1.62, 1.63, 1.65], "species O": [1.67]}, "height_over_the_clean_face's_outermost_heavy_atom_ang": -1.1, "binding_energy_eV": {"r²SCAN": 109.8, "HSE06": 109.87, "PBEsol": 109.53}, "shifts": [{"from": "the substrate's own line", "eV": {"r²SCAN": 0.99, "HSE06": 1.02, "PBEsol": 0.96}, "initial-state_part_in_r²SCAN_eV": 0.94, "final-state_part_in_r²SCAN_eV": 0.05}], "in_r²SCAN": {"bader_charge_without_and_with_the_hole_e": [3.22, 3.45], "correction_for_the_hole's_images_already_included_eV": 2.24}}, {"line": "O 1s", "atom": "O7", "which_is": "surface O bonded to H and Si", "atoms_like_it_with_itself": 1, "bond_lengths_ang": {"H": [0.97], "Si": [1.61]}, "hydrogen_bonds": ["donated to O, 1.71 Å from the H"], "height_over_the_clean_face's_outermost_heavy_atom_ang": -2.5, "binding_energy_eV": {"r²SCAN": 537.89, "HSE06": 537.86, "PBEsol": 537.82}, "shifts": [{"from": "the substrate's own line", "eV": {"r²SCAN": -0.28, "HSE06": -0.3, "PBEsol": -0.35}, "initial-state_part_in_r²SCAN_eV": -0.43, "final-state_part_in_r²SCAN_eV": 0.15}], "in_r²SCAN": {"bader_charge_without_and_with_the_hole_e": [-1.49, null], "correction_for_the_hole's_images_already_included_eV": 2.1}}], "agreement_of_the_functionals": {"shifts_whose_sign_they_agree_on": 9, "shifts_whose_sign_they_disagree_on": 0, "their_mean_span": "0.07 eV, or 10% of the shifts' mean size"}, "clean_face's_top_atoms'_binding_energies_in_r²SCAN_eV": ["O bonded to H and Si, 0.3 Å deep: 538.64", "Si bonded to 4 O, 1.1 Å deep: 109.34", "O bonded to 2 Si, 1.6 Å deep: 537.91"], "structure": {"about": "In Å, with z along the outward normal. The atoms with lines are numbered, and the rest of the species and the slab's nearest atoms follow.", "cell_ang": [[12.048, 0.0, 0.0], [-0.184, 12.041, 0.0], [0.0, 0.0, 24.0]], "atoms": ["O1 0.00 0.00 0.00", "F2 0.46 0.01 2.68", "C3 1.13 0.54 0.46", "O4 1.80 1.36 -0.09", "C5 1.49 -0.07 1.84", "Si6 -0.50 0.31 -1.57", "O7 1.40 2.75 -3.00", "F 1.81 -1.36 1.67", "F 2.53 0.56 2.37", "H 0.74 2.48 -2.36", "Si 1.00 2.97 -4.55", "O 0.69 -0.26 -2.50", "O -1.97 -0.37 -1.65", "O -0.75 1.93 -1.71", "O 2.24 3.85 -5.07", "O -0.45 3.72 -4.73", "O 0.86 1.63 -5.47", "Si -3.43 0.31 -2.01", "H 2.42 4.63 -0.87", "O 2.90 0.27 -3.97", "Si -2.09 2.92 -1.83", "O -1.43 1.34 -4.42", "Si 3.83 3.81 -4.77", "O -3.28 1.85 -1.40", "O 4.39 2.39 -4.20", "O -1.41 -1.28 -4.28", "Si 1.87 -0.87 -3.48"]}, "run_times": ["the ground state of a slab in VASP, in PBEsol and then r²SCAN and then HSE06, with its answer to a field (103 atoms): 829 s on 16 vCPUs (AMD EPYC).", "a core hole of a slab in VASP, in PBEsol and then r²SCAN and then HSE06, 7 runs (103 atoms): 492 to 860 s each on 16 vCPUs (AMD EPYC, Intel Xeon)."]}